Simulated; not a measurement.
{"formula": "Ni2CrTe3", "space_group": "P2_1/m", "property": "Bader charges", "method": {"name": "r²SCAN+rVV10, with Bader's analysis of the density", "program": "our DFT code", "known_error": "In our tests on over 100 crystals, our DFT code's and VASP's mean charges of an element differed by 0.01 e in the median, and by about 0.3 e at most, in perchlorates, where our DFT code's match a calculation with all the electrons."}, "notes": ["Sites are numbered by element in the order of the structure's list, and are given only where an element's atoms differ by 0.05 e or more.", "A Bader charge is not an oxidation state: in a salt it's usually smaller, and in an alloy it also counts how the atoms share the space.", "Our own script averages the atoms' charges, and gives any maximum of the density on a bond between two like atoms of a non-metal or metalloid to those atoms.", "Electrons between the atoms, as in an electride, count as an atom's unless the density has a maximum there.", "The values leave out spin–orbit coupling.", "The remaining notes are on the crystal's structure and ground state.", "r²SCAN+rVV10 can give a metal moments that are too large, or that the real one lacks, and can choose the wrong order."], "values": {"mean_charges_e": {"Ni": -0.03, "Cr": 0.92, "Te": -0.29}, "charges_of_unlike_sites_e": {"Ni1": -0.11, "Ni2": 0.05, "Te1": -0.24, "Te2": -0.28, "Te3": -0.34}, "mean_basin_volumes_Å3": {"Ni": 13.0, "Cr": 11.6, "Te": 31.6}}, "structure": {"cell": {"a": 7.341, "b": 3.743, "c": 10.023, "beta": 106.15}, "sites": [["Ni", "2e", 0.0428, 0.25, 0.428], ["Ni", "2e", 0.5877, 0.25, 0.0855], ["Cr", "2e", 0.2122, 0.25, 0.7038], ["Te", "2e", 0.5801, 0.25, 0.8311], ["Te", "2e", 0.7256, 0.25, 0.493], ["Te", "2e", 0.945, 0.25, 0.1704]], "relaxed_in": "r²SCAN+rVV10", "starting_structure": "a calculated one from the Alexandria database"}, "ground_state": {"method": "r²SCAN+rVV10", "program": "our DFT code", "energy_above_hull_meV_per_atom": 54, "magnetic_order": "antiferromagnetic"}, "run_times": {"this_property": ["Our DFT code, r²SCAN+rVV10 single point with Bader charges (24 atoms, 168 k-points, spin-polarised): 3.0 min on 16 vCPUs (AMD EPYC)."]}}